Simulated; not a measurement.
{"formula": "Ce3Pd3Bi4", "space_group": "I-43d", "property": "relaxed structure and ground state", "method": {"name": "PBEsol", "program": "dft", "in_general": "The crystal is relaxed with density functional theory in a plane-wave PAW code, using PBEsol, a GGA functional, with spin. DFT starts from a learned potential's guess (PET-MAD or PET-OMat) where that lies near the starting structure, and from the starting structure too where the guess goes far. A few collinear magnetic orders are tried wherever a moment survives, and the relaxation keeps the starting symmetry unless such an order lowers it. All this is at 0 K, for perfectly ordered crystals, without zero-point energy, spin–orbit coupling, a Hubbard U or long-range dispersion forces.", "caveats": ["Spin–orbit coupling, which is left out, may narrow or close this gap. In our tests on 266 insulators with bismuth, pooled over methods from PBE and r²SCAN to hybrids and G₀W₀, it took 0.45 eV off the gap in the median, and up to 1.7."]}, "notes": ["Ce's 4f electrons are in the valence. Functionals often place such levels poorly, and we haven't tested PBEsol on them."], "values": {"volume_Å3_per_atom": 24.22, "density_g_per_cm3": 10.8, "formation_energy_eV_per_atom": -0.793, "band_gap_eV": 0.21, "least_direct_gap_eV": 0.27, "magnetic_order": "none"}, "structure": {"cell": {"a": 9.895}, "sites": [["Ce", "12a", 0.375, 0, 0.25], ["Pd", "12b", 0.875, 0, 0.25], ["Bi", "16c", 0.0865, 0.0865, 0.0865]], "relaxed_in": "PBEsol", "starting_structure": "a calculated one from the Materials Project", "before_relaxation": {"space_group": "I-43d", "cell": {"a": 10.017}, "sites": [["Ce", "12a", 0.375, 0, 0.25], ["Pd", "12b", 0.875, 0, 0.25], ["Bi", "16c", 0.0849, 0.0849, 0.0849]]}}, "notes_on_the_results": {"notes": ["Relaxed Ce₃Pd₃Bi₄: space group I-43d, 20 atoms in the primitive cell, 24.22 Å³ per atom, 10.80 g/cm³", "Neighbours: Ce has 4 Pd at 3.03 Å and 8 Bi (4 at 3.39 and 4 at 3.46 Å). Pd has 4 Bi at 2.78 Å and 4 Ce at 3.03 Å. Bi has 3 Pd at 2.78 Å and 6 Ce (3 at 3.39 and 3 at 3.46 Å). The shortest Bi–Bi distance is 3.66 Å.", "Formation energy: −0.793 eV per atom, from fcc Ce (space group Fm-3m), fcc Pd (space group Fm-3m) and rhombohedral Bi (space group R-3m).", "Magnetism: no moments survive from a start with parallel spins.", "Band gap (PBEsol): 0.21 eV, indirect, from H to a point near k = (0.19, 0, 0). The least direct gap is 0.27 eV, at a point near k = (0.76, 0, 0). Spin–orbit coupling, which is left out, may narrow or close this gap. In our tests on 266 insulators with bismuth, pooled over methods from PBE and r²SCAN to hybrids and G₀W₀, it took 0.45 eV off the gap in the median, and up to 1.7. Here k is in the reciprocal axes of the conventional cell."]}, "run_times": {"this_calculation": ["PBEsol single point, 5 runs (20 atoms): from 16 s (3×3×3 k-mesh, light settings) to 98 s (3×3×3 k-mesh, spin-polarised) on 4 vCPUs, summing to 4.4 min.", "PBEsol relaxation (20 atoms, 32 k-points, 5 steps): 59 s on 4 vCPUs (AMD EPYC).", "PBEsol single point with band energies, 3 runs (20 atoms, 4×4×4 k-mesh): from 2.0 min (bands at 17 k-points) to 3.5 min (bands at 34 k-points) on 4 vCPUs (Intel Xeon), summing to 8.9 min.", "Together these used 57 vCPU-minutes."]}}